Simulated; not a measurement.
{"formula": "Rb2Zn(H2P2O7)2·2H2O", "space_group": "P-1", "property": "orbital make-up of the electronic states", "method": {"name": "r²SCAN, with Löwdin's projections of the states", "program": "our DFT code", "known_error": "In our tests on 61 crystals, our DFT code and VASP agreed within 0.05 eV on a centre and 1 point on a share nine times in ten, but another choice of orbitals often changes a share by 10 to 60% of itself, and typically moves a centre by 0.1 eV, or by 0.3 for an early metal's d and 0.7 for a metal's p."}, "notes": ["Our DFT code projects the states on free atoms' orbitals, made orthogonal by Löwdin's method, and our own script averages over energy, so counts and shares are approximate.", "A shell's centre is the mean energy of the middle 80% of its filled states, over all its element's atoms, and its marks are the means around their 10% and 90% points. Its count includes its share of the bonds, so a formally empty shell has one too.", "What a shell has below the lowest energy that is counted, as in the 2s bands of N, O and F, is left out, so its count can be short.", "In our tests against measurement (in arXiv:1505.05245 and arXiv:2007.11150), r²SCAN put the d states of Zn and Cd 1.6 to 3.2 eV too high.", "Energies are from the valence-band top, and states are counted down to −12 eV, or −17 for Rb 4p and Zn 3d. A shell may have gaps between its marks, so its centre is a mean and needn't be a level. Weight in a distant band can pull a mark far out, and the centre too.", "The shares of the highest filled and the lowest empty state are means over any states that are degenerate with them. Those within 0.3 eV can differ, since a flatter band nearby can outweigh that state.", "These states are calculated without spin–orbit coupling, which would split Rb 4p.", "The remaining notes are on the crystal's structure and ground state.", "The gap in r²SCAN is typically 20 to 30% too narrow, by our tests."], "caution": "Some of these results are doubtful; see the notes after them.", "values": {"filled_shells": {"Rb 4p": {"electrons_per_atom": 6.0, "centre_eV": -8.03, "lower_mark_eV": -8.2, "upper_mark_eV": -7.7}, "Zn 3d": {"electrons_per_atom": 10.0, "centre_eV": -3.03, "lower_mark_eV": -4.7, "upper_mark_eV": -0.9}, "H 1s": {"electrons_per_atom": 0.4, "centre_eV": -6.94, "lower_mark_eV": -8.8, "upper_mark_eV": -4.0}, "P 3p": {"electrons_per_atom": 1.1, "centre_eV": -5.22, "lower_mark_eV": -8.8, "upper_mark_eV": -2.1}, "O 2p": {"electrons_per_atom": 5.1, "centre_eV": -2.9, "lower_mark_eV": -7.1, "upper_mark_eV": -0.5}}, "shares_within_0.3_eV_of_the_valence_band_top_percent": {"O 2p": 88, "Zn 3d": 10, "P 3p": 1, "the rest": 2}, "shares_within_0.3_eV_of_the_conduction_band_bottom_percent": {"H 1s": 10, "O 2p": 3, "the rest": 87}, "shares_of_the_highest_filled_state_percent": {"O 2p": 85, "Zn 3d": 13, "the rest": 2}, "shares_of_the_lowest_empty_state_percent": {"H 1s": 9, "O 2p": 2, "the rest": 89}}, "structure": {"cell": {"a": 6.93, "b": 7.382, "c": 7.735, "alpha": 81.46, "beta": 70.85, "gamma": 85.33}, "sites": [["Rb", "2i", 0.4023, 0.7777, 0.2084], ["Zn", "1a", 0, 0, 0], ["H", "2i", 0.1163, 0.3208, 0.7902], ["H", "2i", 0.1208, 0.1861, 0.6478], ["H", "2i", 0.2369, 0.4639, 0.0424], ["H", "2i", 0.4239, 0.2338, 0.4176], ["P", "2i", 0.1551, 0.2324, 0.2576], ["P", "2i", 0.2616, 0.6951, 0.7457], ["O", "2i", 0.0537, 0.2125, 0.7747], ["O", "2i", 0.0864, 0.7339, 0.6475], ["O", "2i", 0.1908, 0.1147, 0.1064], ["O", "2i", 0.2345, 0.1562, 0.4134], ["O", "2i", 0.2462, 0.4255, 0.1724], ["O", "2i", 0.2373, 0.5015, 0.8444], ["O", "2i", 0.2537, 0.8418, 0.8633], ["O", "2i", 0.4533, 0.7084, 0.5691]], "relaxed_in": "r²SCAN", "starting_structure": "a calculated one from the Materials Project"}, "ground_state": {"method": "r²SCAN", "program": "our DFT code", "energy_above_hull_meV_per_atom": 0, "magnetic_order": "none"}, "notes_on_the_results": {"notes": ["The highest energy at which Rb 4p holds most of the states is −7.86 eV, with no empty range between that and the next filled states.", "The rest of the states lies in shells that aren't named, such as most elements' outer s, or in no orbital, as between the atoms. At the conduction-band bottom it is so large that the named shells are a poor description. Most metals' empty p shells aren't projected on, so their neighbours' counts and shares take in part of that weight."]}, "run_times": {"this_property": ["Our DFT code, r²SCAN single point with density of states (31 atoms, 4×4×4 k-mesh, 576-point k-mesh for the density of states): 65 s on 16 vCPUs (AMD EPYC)."]}}